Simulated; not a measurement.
{"formula": "TiIr6Zn5", "space_group": "Immm", "property": "Bader charges", "method": {"name": "r²SCAN, with Bader's analysis of the density", "program": "our DFT code", "known_error": "In our tests on over 100 crystals, our DFT code's and VASP's mean charges of an element differed by 0.01 e in the median, and by about 0.3 e at most, in perchlorates, where our DFT code's match a calculation with all the electrons."}, "notes": ["Sites are numbered by element in the order of the structure's list, and are given only where an element's atoms differ by 0.05 e or more.", "A Bader charge is not an oxidation state: in a salt it's usually smaller, and in an alloy it also counts how the atoms share the space.", "Our own script averages the atoms' charges, and gives any maximum of the density on a bond between two like atoms of a non-metal or metalloid to those atoms.", "Electrons between the atoms, as in an electride, count as an atom's unless the density has a maximum there.", "The values leave out spin–orbit coupling."], "values": {"mean_charges_e": {"Ti": 1.65, "Ir": -0.77, "Zn": 0.59}, "charges_of_unlike_sites_e": {"Ir1": -0.83, "Ir2": -0.73}, "mean_basin_volumes_Å3": {"Ti": 8.3, "Ir": 18.0, "Zn": 9.6}}, "structure": {"cell": {"a": 4.263, "b": 6.035, "c": 12.769}, "sites": [["Ti", "2a", 0, 0, 0], ["Ir", "4h", 0, 0.2446, 0.5], ["Ir", "8l", 0, 0.2527, 0.1671], ["Zn", "2d", 0.5, 0, 0.5], ["Zn", "4i", 0, 0, 0.3312], ["Zn", "4j", 0.5, 0, 0.1633]], "relaxed_in": "r²SCAN", "starting_structure": "a calculated one from the Alexandria database"}, "ground_state": {"method": "r²SCAN", "program": "our DFT code", "energy_above_hull_meV_per_atom": 39, "magnetic_order": "none"}, "run_times": {"this_property": ["Our DFT code, r²SCAN single point with Bader charges (12 atoms, 540 k-points): 1.7 min on 4 vCPUs (Intel Xeon)."]}}